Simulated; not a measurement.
{"formula": "Sr3MgSn3", "space_group": "C2/m", "property": "orbital make-up of the electronic states", "method": {"name": "r²SCAN, with Löwdin's projections of the states", "program": "our DFT code", "known_error": "In our tests on 61 crystals, our DFT code and VASP agreed within 0.05 eV on a centre and 1 point on a share nine times in ten, but another choice of orbitals often changes a share by 10 to 60% of itself, and typically moves a centre by 0.1 eV, or by 0.3 for an early metal's d and 0.7 for a metal's p."}, "notes": ["Our DFT code projects the states on free atoms' orbitals, made orthogonal by Löwdin's method, and our own script averages over energy, so counts and shares are approximate.", "A shell's centre is the mean energy of the middle 80% of its filled states, over all its element's atoms, and its marks are the means around their 10% and 90% points. Its count includes its share of the bonds, so a formally empty shell has one too.", "Energies are from the Fermi level, and states are counted down to −17 eV. A shell may have gaps between its marks, so its centre is a mean and needn't be a level. Weight in a distant band can pull a mark far out, and the centre too.", "Densities of states are of both spins, and are converged to about 5%, except beside narrow peaks and in dips. Those at the Fermi level are averaged over about 0.1 eV, so beside a steep edge they take in its tail.", "The rest of the states lies in shells that aren't named, such as most elements' outer s, or in no orbital, as between the atoms. Most metals' empty p shells aren't projected on, so their neighbours' counts and shares take in part of that weight.", "The empty d shell of Sr is projected on for the shares, and not for the counts.", "The d shell of Sr is wide enough to take in part of the neighbours' states, so its weight at the Fermi level can be too high.", "These states are calculated without spin–orbit coupling, which would split Sn 5p."], "values": {"filled_shells": {"Sn 5s": {"electrons_per_atom": 1.6, "centre_eV": -7.5, "lower_mark_eV": -8.9, "upper_mark_eV": -4.6}, "Sn 5p": {"electrons_per_atom": 3.8, "centre_eV": -2.14, "lower_mark_eV": -4.4, "upper_mark_eV": -0.9}}, "states_at_the_fermi_level_per_eV_per_atom": 0.23, "mean_states_per_eV_per_atom_in_ranges_from_the_fermi_level": {"−1.5 to 0 eV": 0.4, "−0.3 to 0 eV": 0.13, "0 to 0.3 eV": 0.52, "0 to 1.5 eV": 0.56}, "shares_at_the_fermi_level_percent": {"Sr 4d": 49, "Sn 5p": 31, "Sn 5s": 4, "the rest": 16}, "states_at_the_fermi_level_per_eV_per_atom_of_its_element": {"Sr 4d": 0.26, "Sn 5s": 0.021, "Sn 5p": 0.16}}, "structure": {"cell": {"a": 12.215, "b": 5.042, "c": 15.927, "beta": 110.79}, "sites": [["Sr", "4i", 0.0231, 0, 0.3785], ["Sr", "4i", 0.0967, 0, 0.9215], ["Sr", "4i", 0.2406, 0, 0.2241], ["Mg", "4i", 0.2615, 0, 0.5922], ["Sn", "4i", 0.3718, 0, 0.4524], ["Sn", "4i", 0.3859, 0, 0.9241], ["Sn", "4i", 0.4613, 0, 0.766]], "relaxed_in": "r²SCAN", "starting_structure": "a calculated one from the Alexandria database"}, "ground_state": {"method": "r²SCAN", "program": "our DFT code", "energy_above_hull_meV_per_atom": 26, "magnetic_order": "none"}, "notes_on_the_results": {"notes": ["Within 1.5 eV of the Fermi level the density of states, per eV and atom and averaged over about 0.1 eV, is highest (1.06) at the lower end of that range. Within 1.5 eV of the Fermi level it is lowest (0.12) at −0.25 eV."]}, "run_times": {"this_property": ["Our DFT code, r²SCAN single point with density of states, 2 runs (14 atoms, 8×8×8 k-mesh, 14×14×14 k-mesh for the density of states): 5.9 to 6.6 min each on 16 vCPUs (AMD EPYC).", "Of these, the runs added for the analysis of the shells (methods run: r²SCAN) used 94 vCPU-minutes.", "Of these, the runs added for the analysis of the Fermi level (methods run: r²SCAN) used 1.8 vCPU-hours.", "A calculation may also rest on runs that weren't added for it."]}}